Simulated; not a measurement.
{"formula": "HgCd2Te2Se", "space_group": "Cmc2_1", "property": "Pockels effect", "method": {"name": "r²SCAN perturbation theory for χ⁽²⁾, the Raman tensors and the Born charges, and r²SCAN+rVV10 finite displacements for the vibrations at Γ, in a clamped cell at 0 K and at low optical frequency", "program": "The DFT code, with our own scripts for combining those by Veithen, Gonze and Ghosez's formula", "known_error": "The error of these figures isn't known, since our tests against measurement counted no such run."}, "notes": ["The values leave out spin–orbit coupling.", "The remaining notes are on the crystal's structure and ground state.", "Without spin–orbit coupling, a narrow gap in r²SCAN+rVV10 of a compound of Sb, Te, Hg or Tl can be too wide as well as too narrow.", "With spin–orbit coupling a gap in r²SCAN+rVV10 is usually too narrow, so it needn't be nearer the real one than the gap without."], "caution": "Some of these results are doubtful; see the notes after them.", "values": {"largest_r_pm_per_V": null, "largest_n3r_pm_per_V": null, "largest_n3r_over_the_permittivity_along_the_field_pm_per_V": null}, "structure": {"cell": {"a": 13.528, "b": 7.801, "c": 7.404}, "sites": [["Hg", "4a", 0, 0.1631, 0], ["Cd", "8b", 0.158, 0.3232, 0.4751], ["Te", "8b", 0.1656, 0.3336, 0.8561], ["Se", "4a", 0, 0.1575, 0.361]], "relaxed_in": "r²SCAN+rVV10", "starting_structure": "a calculated one from the Alexandria database"}, "ground_state": {"method": "r²SCAN+rVV10", "program": "dft", "energy_above_hull_meV_per_atom": 35, "magnetic_order": "none"}, "notes_on_the_results": {"notes": ["This run failed a check, so its figures are only in these notes, as calculated, and aren't given as values. In r²SCAN+rVV10 the least direct gap is only 0.59 eV, under our limit of 0.7 eV, below which a response of third order depends strongly on the gap, and may not be converged.", "The electrons' response keeps r²SCAN's own gap, which is about 0.6 eV on its k-mesh, though a mesh can miss the band edges. The cell is clamped, as above its acoustic resonances, so the part that a piezoelectric strain adds is left out.", "r in pm/V, with its electrons' and its ions' parts in brackets, and x, y and z along a, b and c: r₃₃ = −10.6 (−8.07, −2.50), r₂₃ = +5.03 (+2.81, +2.22), r₄₂ = +3.72 (+2.75, +0.97), r₅₁ = +3.54 (+2.47, +1.06), r₁₃ = +2.77 (+2.53, +0.24), and symmetry gives the rest.", "The largest coefficient for any polarisation of the light and direction of the field is 10.6 pm/V, for light polarised along c and a field along c. The clamped permittivity along that field is 13.7.", "Of that coefficient, taken as positive, the electrons give +8.07 pm/V and the ions +2.50. The ions' largest parts come from the vibrations at 137 cm⁻¹ (+0.69 pm/V, with its kinetic energy 42% on Cd, 36% on Te and 18% on Se), 32 cm⁻¹ (+0.68 pm/V, with 40% on Hg, 32% on Cd and 24% on Te) and 127 cm⁻¹ (+0.51 pm/V, with 78% on Te and 11% on Hg).", "The electrons' refractive index n at low frequency is 2.901 for light polarised along a, 2.903 along b and 2.933 along c. A field E changes the refractive index n by −n³rE/2.", "The product n³r reaches 267 pm/V, for about the same light and field as r.", "The ratio of n³r to the clamped permittivity along the field reaches 19.5 pm/V, for about the same light and field as r."]}, "run_times": {"this_property": ["r²SCAN DFPT Raman tensors and χ⁽²⁾ with their ground state (12 atoms, 3×3×3 k-mesh, 6×6×6 k-mesh for the density and further k-points of its own for the field's response): 66 min on 16 vCPUs (AMD EPYC).", "r²SCAN+rVV10 finite-difference Γ-point phonons with their ground state (12 atoms, 5×5×5 k-mesh): 5.2 min on 16 vCPUs (AMD EPYC).", "r²SCAN DFPT permittivity and Born charges with their ground state (12 atoms, 5×5×5 k-mesh, further k-points of its own for the field's response): 9.0 min on 4 vCPUs (Intel Xeon Platinum 8488C).", "Together these used 20 vCPU-hours."]}}